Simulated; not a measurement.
{"material": "PtGe on ZnTe(110)", "family": "semiconductors under one contact", "design": {"semiconductor": "ZnTe", "face": "(110)", "contact": "PtGe"}, "name": "PtGe on ZnTe(110)", "semiconductor": "ZnTe", "semiconductor_face": "(110)", "contact": "PtGe", "contact_structure": "MnP type", "contact_space_group": "Pnma", "spin": "none, so any magnetic order is left out", "terminating_element": null, "segregated_element": null, "method": "Periodic cells of alternating semiconductor and contact, each with two interfaces and its own orientation of the contact, which takes the strain. The learned potential PET-MAD chose each cell's endings and arrangement. Our DFT code then relaxed all but the semiconductor's middle in r²SCAN (PAW, 480 eV). A barrier joins r²SCAN's Fermi level to the bulk's HSE06 band edges through the electrostatic potential in that middle, with spin–orbit coupling in the valence edge. It and the interface energy are means of the cell's two interfaces. The interface energy is against the bulk semiconductor and the strained contact, whose strain energy is the learned potential's, at the chemical potentials given, which are in the middle of any range that is left free, and against the pure element for any added atoms. That with no reservoir has each cell at the potentials that favour it least, of those that the two crystals allow. A relaxation has settled once its forces are under 0.12 eV/Å and the next step promises under 0.03 eV, or once they are under 0.35 eV/Å and two steps have gained under 0.03 eV.", "check_against_measurements": {"summary": "The calculated electron barriers were compared with 84 published values, for cleanly laid metals and a few silicides on 16 semiconductors, and their difference between two semiconductors under one contact was 0.42 eV off (root mean square), or 0.38 eV without two partly finished cases. Diamond, SiC, GaN and ZnO were then set aside, as their barriers had been 0.6 to 1.2 eV off in separate checks of changing the contact, and on the other eleven it was 0.30 eV off, against 0.58 eV for predicting none, with barriers that were 0.16 eV too low on average, and nearly 0.4 eV on ZnS, ZnTe and CdTe. The difference between two contacts on one III–V crystal was worse than predicting none, and so was that between two nitrides or other such compounds on Si or Ge. On Ge, counting a later comparison, six of the seven contacts that were calculated under 0.35 eV measure 0.49 to 0.60. The ordered alloys, InAs, GaSb, AlSb, AlP, BP, BAs, BeTe, CdSe, the polar faces of CdS, compound contacts on any of these but Si and Ge, hole barriers, interface energies and the effect of changing the face are unchecked.", "properties": {"electron barrier": {"bar": "missed, with an error in a change of 0.42 eV, against a bar of 0.40 and 1.50 for predicting no change, once two partly finished cases are counted", "least_change_taken_as_resolved": "0.45 eV"}}, "failed": {"a barrier's change between two contacts on one III–V crystal": "an error in a change of 0.22 eV, against a bar of 0.40 and 0.17 for predicting no change", "a barrier's change between two nitrides or other such compounds on Si or Ge": "an error in a change of 0.36 eV, against a bar of 0.40 and 0.26 for predicting no change"}}, "notes": ["every interface is clean and at 0 K; the search lets the outer 3 to 4 Å of each crystal mix, which for a reactive metal can take up most or all of the contact, as that may be only 11 Å thick", "the search is short and can miss the lowest arrangement, and the barriers have no image lowering or band bending", "the k-mesh is shifted to leave out the zone's centre, so states at a band's very edge aren't sampled; a negative barrier means that the Fermi level lies in the band, and its size is rough", "VASP supplied the band edges' small steps from the k-mesh to the true extrema, and the spin–orbit shift"], "electron_barrier_eV": 1.11, "hole_barrier_eV": 0.85, "hse06_band_gap_eV": 1.96, "interface_energy_J_per_m2": 0.95, "interface_energy_with_no_reservoir_J_per_m2": 1.21, "values_are": "means over the cells", "cells_without_a_result": 0, "barrier_standard_error_eV": 0.13, "barrier_standard_error_is": "from these cells' scatter", "chemical_potentials_against_the_elements_eV": {"Zn": -0.57, "Te": -0.57, "Pt": -0.47, "Ge": -0.47}, "cells": [{"contact_face": "(100)", "contact_strains_percent": [-0.1, -6.9], "area_angstrom2": 105.8, "formula": "Ge50Pt60Te56Zn56", "electron_barrier_eV": 0.79, "hole_barrier_eV": 1.17, "interface_energy_J_per_m2": 1.04, "k_mesh": [4, 2, 1], "largest_force_eV_per_angstrom": 0.112, "relaxation_settled": true, "thickest_mixed_layer_angstrom": 0.0, "contact_atoms": 110, "contact_atoms_over_3.6_angstrom_from_the_semiconductors": 78, "structure_from_the_learned_potential": {"lattice_angstrom": [[0.0, 6.115, 0.0], [-17.295, 0.0, 0.0], [4.068, 2.925, 46.984]], "species": ["Pt", "Pt", "Pt", "Pt", "Pt", "Pt", "Pt", "Pt", "Pt", "Pt", "Ge", "Ge", "Ge", "Ge", "Ge", "Ge", "Ge", "Ge", "Ge", "Ge", "Pt", "Pt", "Pt", "Pt", "Pt", "Pt", "Pt", "Pt", "Pt", "Pt", "Zn", "Te", "Te", "Zn", "Zn", "Zn", "Te", "Te", "Te", "Zn", "Zn", "Zn", "Zn", "Te", "Te", "Te", "Zn", "Te", "Te", "Te", "Te", "Zn", "Zn", "Zn", "Te", "Zn", "Zn", "Te", "Te", "Zn", "Zn", "Te", "Te", "Te", "Te", "Te", "Zn", "Zn", "Zn", "Zn", "Te", "Te", "Te", "Te", "Zn", "Zn", "Zn", "Zn", "Te", "Te", "Te", "Te", "Zn", "Zn", "Zn", "Zn", "Te", "Te", "Te", "Te", "Zn", "Zn", "Zn", "Zn", "Te", "Te", "Te", "Te", "Zn", "Zn", "Zn", "Zn", "Te", "Te", "Te", "Te", "Zn", "Zn", "Zn", "Zn", "Zn", "Zn", "Zn", "Te", "Te", "Te", "Zn", "Te", "Zn", "Te", "Te", "Te", "Zn", "Zn", "Zn", "Te", "Zn", "Zn", "Zn", "Te", "Te", "Te", "Te", "Zn", "Te", "Te", "Te", "Te", "Zn", "Zn", "Zn", "Zn", "Pt", "Pt", "Pt", "Pt", "Pt", "Pt", "Pt", "Pt", "Pt", "Pt", "Ge", "Ge", "Ge", "Ge", "Ge", "Ge", "Ge", "Ge", "Ge", "Ge", "Pt", "Pt", "Pt", "Pt", "Pt", "Pt", "Pt", "Pt", "Pt", "Pt", "Ge", "Ge", "Ge", "Ge", "Ge", "Ge", "Ge", "Ge", "Ge", "Ge", "Pt", "Pt", "Pt", "Pt", "Pt", "Pt", "Pt", "Pt", "Pt", "Pt", "Ge", "Ge", "Ge", "Ge", "Ge", "Ge", "Ge", "Ge", "Ge", "Ge", "Pt", "Pt", "Pt", "Pt", "Pt", "Pt", "Pt", "Pt", "Pt", "Pt", "Ge", "Ge", "Ge", "Ge", "Ge", "Ge", "Ge", "Ge", "Ge", "Ge"], "cartesian_positions_angstrom": [[-9.173, 5.899, -19.123], [-12.444, 5.902, -19.132], [-5.567, 5.92, -18.995], [-16.055, 5.925, -18.983], [-14.254, 3.544, -19.085], [-7.37, 3.539, -19.083], [-2.156, 5.906, -18.836], [-10.807, 3.489, -19.073], [-0.43, 3.525, -18.793], [-3.887, 3.525, -18.809], [-7.443, 1.165, -17.92], [-14.168, 1.17, -17.925], [-0.389, 1.186, -17.581], [-3.925, 1.183, -17.598], [-10.807, 1.321, -17.763], [-9.286, 4.273, -17.198], [-12.325, 4.277, -17.205], [-15.822, 4.316, -17.061], [-5.782, 4.309, -17.071], [-2.157, 4.227, -16.926], [-5.862, 0.484, -16.108], [-15.743, 0.49, -16.096], [-7.536, 2.89, -16.179], [-14.073, 2.892, -16.181], [-9.139, 0.532, -16.149], [-12.48, 0.536, -16.151], [-2.162, 0.444, -15.932], [-0.267, 2.959, -15.855], [-4.046, 2.952, -15.867], [-10.812, 4.532, -15.267], [-10.807, 2.052, -14.804], [-0.155, 5.312, -14.41], [-4.167, 5.304, -14.413], [-5.994, 2.278, -14.261], [-15.609, 2.292, -14.254], [-2.16, 2.368, -14.212], [-8.352, 4.82, -14.197], [-13.272, 4.832, -14.198], [-10.809, 1.495, -12.084], [-4.31, 0.038, -11.812], [-0.018, 0.042, -11.809], [-12.968, 6.116, -11.85], [-8.653, 6.11, -11.855], [-15.154, 1.546, -11.818], [-6.468, 1.542, -11.823], [-2.166, 1.58, -11.748], [-10.81, 2.989, -9.849], [-12.952, 4.564, -9.74], [-8.669, 4.563, -9.741], [0.0, 4.594, -9.714], [-4.33, 4.593, -9.714], [-6.492, 3.091, -9.672], [-15.128, 3.095, -9.667], [-2.164, 3.118, -9.605], [-10.811, 1.541, -7.61], [-8.677, 6.1, -7.565], [-12.942, 6.1, -7.564], [-15.116, 1.518, -7.561], [-6.506, 1.517, -7.562], [-4.34, 6.126, -7.54], [-17.279, 6.127, -7.54], [-2.163, 1.513, -7.538], [-12.971, 4.586, -5.405], [-8.647, 4.586, -5.405], [-4.324, 4.586, -5.405], [0.0, 4.586, -5.405], [-10.809, 3.057, -5.405], [-6.486, 3.057, -5.405], [-2.162, 3.057, -5.405], [-15.133, 3.057, -5.405], [-10.809, 1.529, -3.243], [-6.486, 1.529, -3.243], [-2.162, 1.529, -3.243], [-15.133, 1.529, -3.243], [-8.647, 0.0, -3.243], [-4.324, 0.0, -3.243], [0.0, 0.0, -3.243], [-12.971, 0.0, -3.243], [-8.647, 4.586, -1.081], [-4.324, 4.586, -1.081], [0.0, 4.586, -1.081], [-12.971, 4.586, -1.081], [-6.486, 3.057, -1.081], [-2.162, 3.057, -1.081], [-15.133, 3.057, -1.081], [-10.809, 3.057, -1.081], [-6.486, 1.529, 1.081], [-2.162, 1.529, 1.081], [-15.133, 1.529, 1.081], [-10.809, 1.529, 1.081], [-4.324, 0.0, 1.081], [0.0, 0.0, 1.081], [-12.971, 0.0, 1.081], [-8.647, 0.0, 1.081], [-4.324, 4.586, 3.243], [0.0, 4.586, 3.243], [-12.971, 4.586, 3.243], [-8.647, 4.586, 3.243], [-2.162, 3.057, 3.243], [-15.133, 3.057, 3.243], [-10.809, 3.057, 3.243], [-6.486, 3.057, 3.243], [-2.162, 1.529, 5.405], [-15.133, 1.529, 5.405], [-10.809, 1.529, 5.405], [-6.486, 1.529, 5.405], [0.0, 0.0, 5.405], [-12.971, 0.0, 5.405], [-8.647, 0.0, 5.405], [-4.324, 0.0, 5.405], [-6.48, 3.095, 7.501], [-10.835, 3.087, 7.516], [-2.14, 3.069, 7.533], [-8.656, 4.594, 7.574], [-4.315, 4.587, 7.578], [-17.279, 4.585, 7.594], [-15.134, 3.03, 7.584], [-12.991, 4.599, 7.607], [-8.648, 0.096, 9.661], [-2.147, 1.471, 9.649], [-6.473, 1.562, 9.654], [-10.835, 1.541, 9.669], [-4.322, 0.022, 9.718], [-13.0, 6.109, 9.795], [-17.276, 6.052, 9.808], [-15.141, 1.516, 9.788], [-6.514, 3.333, 11.54], [-10.744, 3.309, 11.558], [-2.242, 3.036, 11.712], [-8.628, 4.825, 11.917], [-0.015, 4.43, 11.954], [-4.316, 4.672, 11.959], [-12.956, 4.605, 12.03], [-15.084, 2.967, 12.016], [-2.107, 1.314, 13.83], [-6.48, 2.048, 13.976], [-10.493, 2.044, 13.988], [-15.182, 1.13, 14.031], [-0.92, 4.981, 14.419], [-12.199, 5.078, 14.601], [-4.853, 5.087, 14.613], [-8.508, 5.23, 14.664], [-8.48, 2.825, 15.723], [-1.525, 2.923, 15.866], [-12.036, 2.86, 15.977], [-4.959, 2.86, 15.992], [-10.403, 0.328, 15.939], [-6.62, 0.342, 15.942], [-17.068, 0.593, 15.965], [-15.333, 2.814, 16.099], [-3.348, 0.52, 16.054], [-13.596, 0.512, 16.094], [-17.06, 4.356, 16.784], [-10.211, 4.187, 16.837], [-3.227, 4.305, 16.872], [-6.767, 4.2, 16.857], [-13.694, 4.333, 16.947], [-8.497, 1.083, 17.576], [-1.479, 1.135, 17.698], [-15.418, 1.096, 17.85], [-11.96, 1.102, 17.862], [-4.987, 1.081, 17.846], [-8.491, 3.409, 18.725], [-1.497, 3.429, 18.792], [-11.922, 3.442, 18.869], [-4.999, 3.444, 18.848], [-15.431, 3.43, 18.943], [-10.146, 5.788, 18.836], [-6.821, 5.798, 18.842], [-17.144, 5.765, 18.942], [-3.177, 5.802, 18.906], [-13.702, 5.789, 18.999], [-13.67, 2.063, 20.062], [-17.15, 2.005, 20.064], [-3.214, 2.065, 19.994], [-6.789, 2.041, 19.967], [-10.168, 2.017, 19.99], [-15.413, 5.058, 20.844], [-1.518, 5.013, 20.789], [-5.004, 5.095, 20.715], [-8.495, 5.032, 20.718], [-11.924, 5.061, 20.775], [-13.657, 0.369, 21.946], [-17.131, 0.355, 21.979], [-3.255, 0.372, 21.865], [-6.754, 0.37, 21.858], [-10.209, 0.368, 21.892], [-15.406, 2.729, 21.979], [-1.515, 2.722, 21.986], [-4.996, 2.733, 21.829], [-8.497, 2.731, 21.904], [-11.942, 2.729, 21.924], [-13.662, 4.154, 23.094], [-17.101, 4.159, 23.15], [-3.262, 4.15, 23.02], [-6.733, 4.142, 22.975], [-10.233, 4.152, 23.049], [-15.379, 1.106, 23.88], [-1.506, 1.075, 23.893], [-4.977, 1.069, 23.725], [-8.502, 1.046, 23.783], [-11.979, 1.098, 23.847], [-13.686, 5.785, 25.041], [-17.07, 5.791, 25.077], [-3.278, 5.767, 24.925], [-6.724, 5.773, 24.889], [-10.247, 5.773, 24.946], [-15.371, 3.425, 25.07], [-1.502, 3.424, 25.026], [-4.98, 3.404, 24.85], [-8.5, 3.405, 24.874], [-12.004, 3.42, 25.013], [-13.694, 1.957, 26.222], [-17.069, 1.982, 26.218], [-3.276, 2.011, 26.066], [-6.731, 1.993, 25.954], [-10.226, 2.024, 26.07], [-15.375, 5.03, 27.034], [-1.504, 5.072, 26.925], [-5.011, 5.022, 26.766], [-8.466, 5.037, 26.76], [-11.987, 5.069, 26.927]]}, "structure_relaxed_in_r2scan": {"lattice_angstrom": [[0.0, 6.115, 0.0], [-17.295, 0.0, 0.0], [4.071, 2.929, 46.926]], "species": ["Pt", "Pt", "Pt", "Pt", "Pt", "Pt", "Pt", "Pt", "Pt", "Pt", "Ge", "Ge", "Ge", "Ge", "Ge", "Ge", "Ge", "Ge", "Ge", "Ge", "Pt", "Pt", "Pt", "Pt", "Pt", "Pt", "Pt", "Pt", "Pt", "Pt", "Zn", "Te", "Te", "Zn", "Zn", "Zn", "Te", "Te", "Te", "Zn", "Zn", "Zn", "Zn", "Te", "Te", "Te", "Zn", "Te", "Te", "Te", "Te", "Zn", "Zn", "Zn", "Te", "Zn", "Zn", "Te", "Te", "Zn", "Zn", "Te", "Te", "Te", "Te", "Te", "Zn", "Zn", "Zn", "Zn", "Te", "Te", "Te", "Te", "Zn", "Zn", "Zn", "Zn", "Te", "Te", "Te", "Te", "Zn", "Zn", "Zn", "Zn", "Te", "Te", "Te", "Te", "Zn", "Zn", "Zn", "Zn", "Te", "Te", "Te", "Te", "Zn", "Zn", "Zn", "Zn", "Te", "Te", "Te", "Te", "Zn", "Zn", "Zn", "Zn", "Zn", "Zn", "Zn", "Te", "Te", "Te", "Zn", "Te", "Zn", "Te", "Te", "Te", "Zn", "Zn", "Zn", "Te", "Zn", "Zn", "Zn", "Te", "Te", "Te", "Te", "Zn", "Te", "Te", "Te", "Te", "Zn", "Zn", "Zn", "Zn", "Pt", "Pt", "Pt", "Pt", "Pt", "Pt", "Pt", "Pt", "Pt", "Pt", "Ge", "Ge", "Ge", "Ge", "Ge", "Ge", "Ge", "Ge", "Ge", "Ge", "Pt", "Pt", "Pt", "Pt", "Pt", "Pt", "Pt", "Pt", "Pt", "Pt", "Ge", "Ge", "Ge", "Ge", "Ge", "Ge", "Ge", "Ge", "Ge", "Ge", "Pt", "Pt", "Pt", "Pt", "Pt", "Pt", "Pt", "Pt", "Pt", "Pt", "Ge", "Ge", "Ge", "Ge", "Ge", "Ge", "Ge", "Ge", "Ge", "Ge", "Pt", "Pt", "Pt", "Pt", "Pt", "Pt", "Pt", "Pt", "Pt", "Pt", "Ge", "Ge", "Ge", "Ge", "Ge", "Ge", "Ge", "Ge", "Ge", "Ge"], "cartesian_positions_angstrom": [[-9.196, 5.888, -19.109], [-12.424, 5.888, -19.118], [-5.563, 5.938, -18.968], [-16.037, 5.937, -18.971], [-14.253, 3.534, -19.047], [-7.345, 3.534, -19.043], [-2.174, 5.939, -18.832], [-10.816, 3.467, -19.103], [-0.428, 3.528, -18.793], [-3.899, 3.528, -18.794], [-7.465, 1.147, -17.896], [-14.142, 1.152, -17.895], [-0.405, 1.2, -17.612], [-3.925, 1.207, -17.599], [-10.813, 1.316, -17.696], [-9.319, 4.258, -17.216], [-12.3, 4.27, -17.211], [-15.81, 4.309, -17.046], [-5.808, 4.311, -17.038], [-2.164, 4.241, -16.958], [-5.837, 0.506, -16.111], [-15.79, 0.508, -16.123], [-7.588, 2.897, -16.166], [-14.03, 2.902, -16.167], [-9.102, 0.538, -16.092], [-12.514, 0.542, -16.081], [-2.16, 0.44, -15.918], [-0.299, 2.981, -15.863], [-4.027, 2.986, -15.857], [-10.806, 4.588, -15.273], [-10.803, 2.077, -14.822], [-0.155, 5.326, -14.447], [-4.166, 5.33, -14.442], [-5.998, 2.263, -14.29], [-15.622, 2.26, -14.296], [-2.161, 2.328, -14.22], [-8.366, 4.77, -14.18], [-13.243, 4.765, -14.177], [-10.808, 1.485, -12.062], [-4.307, 0.04, -11.819], [-0.018, 0.041, -11.822], [-12.972, 6.118, -11.86], [-8.644, 6.116, -11.862], [-15.157, 1.548, -11.833], [-6.462, 1.548, -11.829], [-2.162, 1.579, -11.733], [-10.81, 2.978, -9.863], [-12.952, 4.559, -9.737], [-8.668, 4.56, -9.737], [0.001, 4.594, -9.707], [-4.327, 4.594, -9.705], [-6.49, 3.093, -9.689], [-15.131, 3.093, -9.691], [-2.163, 3.119, -9.608], [-10.81, 1.543, -7.602], [-8.679, 6.1, -7.579], [-12.942, 6.1, -7.579], [-15.113, 1.524, -7.561], [-6.508, 1.523, -7.56], [-4.343, 6.132, -7.552], [-17.277, 6.132, -7.552], [-2.162, 1.517, -7.53], [-12.971, 4.586, -5.405], [-8.647, 4.586, -5.405], [-4.324, 4.586, -5.405], [0.0, 4.586, -5.405], [-10.809, 3.057, -5.405], [-6.486, 3.057, -5.405], [-2.162, 3.057, -5.405], [-15.133, 3.057, -5.405], [-10.809, 1.529, -3.243], [-6.486, 1.529, -3.243], [-2.162, 1.529, -3.243], [-15.133, 1.529, -3.243], [-8.647, 0.0, -3.243], [-4.324, 0.0, -3.243], [0.0, 0.0, -3.243], [-12.971, 0.0, -3.243], [-8.647, 4.586, -1.081], [-4.324, 4.586, -1.081], [0.0, 4.586, -1.081], [-12.971, 4.586, -1.081], [-6.486, 3.057, -1.081], [-2.162, 3.057, -1.081], [-15.133, 3.057, -1.081], [-10.809, 3.057, -1.081], [-6.486, 1.529, 1.081], [-2.162, 1.529, 1.081], [-15.133, 1.529, 1.081], [-10.809, 1.529, 1.081], [-4.324, 0.0, 1.081], [0.0, 0.0, 1.081], [-12.971, 0.0, 1.081], [-8.647, 0.0, 1.081], [-4.324, 4.586, 3.243], [0.0, 4.586, 3.243], [-12.971, 4.586, 3.243], [-8.647, 4.586, 3.243], [-2.162, 3.057, 3.243], [-15.133, 3.057, 3.243], [-10.809, 3.057, 3.243], [-6.486, 3.057, 3.243], [-2.162, 1.529, 5.405], [-15.133, 1.529, 5.405], [-10.809, 1.529, 5.405], [-6.486, 1.529, 5.405], [0.0, 0.0, 5.405], [-12.971, 0.0, 5.405], [-8.647, 0.0, 5.405], [-4.324, 0.0, 5.405], [-6.482, 3.089, 7.522], [-10.841, 3.081, 7.538], [-2.14, 3.063, 7.557], [-8.658, 4.592, 7.57], [-4.316, 4.587, 7.579], [-17.279, 4.589, 7.6], [-15.138, 3.017, 7.617], [-12.997, 4.598, 7.608], [-8.651, 0.066, 9.696], [-2.157, 1.464, 9.671], [-6.479, 1.545, 9.661], [-10.838, 1.515, 9.671], [-4.326, 0.003, 9.754], [-13.016, 6.087, 9.834], [-17.277, 6.043, 9.85], [-15.145, 1.514, 9.829], [-6.528, 3.298, 11.569], [-10.755, 3.265, 11.579], [-2.276, 3.029, 11.754], [-8.641, 4.776, 11.928], [-0.038, 4.411, 11.97], [-4.348, 4.66, 11.987], [-12.953, 4.576, 12.048], [-15.099, 2.943, 12.134], [-2.072, 1.32, 13.867], [-6.42, 1.946, 13.998], [-10.535, 1.978, 14.024], [-15.215, 0.993, 14.069], [-0.977, 4.972, 14.442], [-12.158, 5.068, 14.62], [-4.863, 5.092, 14.671], [-8.52, 5.189, 14.701], [-8.468, 2.799, 15.696], [-1.497, 2.922, 15.897], [-12.039, 2.872, 15.988], [-4.954, 2.864, 16.004], [-10.376, 0.297, 15.965], [-6.656, 0.315, 15.971], [-17.095, 0.591, 15.994], [-15.311, 2.805, 16.037], [-3.318, 0.512, 16.057], [-13.549, 0.514, 16.073], [-17.004, 4.353, 16.728], [-10.185, 4.15, 16.856], [-3.205, 4.304, 16.856], [-6.787, 4.162, 16.864], [-13.718, 4.351, 16.898], [-8.502, 1.092, 17.578], [-1.51, 1.15, 17.729], [-15.38, 1.118, 17.808], [-11.936, 1.114, 17.855], [-5.008, 1.088, 17.81], [-8.481, 3.397, 18.76], [-1.495, 3.441, 18.799], [-11.927, 3.441, 18.855], [-5.003, 3.423, 18.861], [-15.413, 3.445, 18.944], [-10.146, 5.786, 18.84], [-6.805, 5.787, 18.826], [-17.12, 5.771, 18.865], [-3.216, 5.8, 18.883], [-13.682, 5.784, 18.963], [-13.667, 2.061, 20.062], [-17.122, 2.015, 20.06], [-3.217, 2.074, 19.999], [-6.778, 2.034, 19.993], [-10.186, 2.042, 20.019], [-15.414, 5.098, 20.795], [-1.496, 5.066, 20.736], [-5.0, 5.129, 20.688], [-8.488, 5.083, 20.715], [-11.95, 5.09, 20.742], [-13.682, 0.378, 21.962], [-17.106, 0.374, 21.986], [-3.231, 0.38, 21.865], [-6.728, 0.373, 21.892], [-10.248, 0.381, 21.897], [-15.384, 2.755, 21.97], [-1.511, 2.756, 21.931], [-4.987, 2.764, 21.825], [-8.485, 2.763, 21.887], [-11.978, 2.766, 21.919], [-13.671, 4.179, 23.11], [-17.1, 4.162, 23.113], [-3.255, 4.162, 23.007], [-6.72, 4.143, 22.994], [-10.244, 4.153, 23.026], [-15.377, 1.108, 23.861], [-1.542, 1.106, 23.826], [-4.971, 1.085, 23.709], [-8.498, 1.058, 23.737], [-11.961, 1.112, 23.817], [-13.66, 5.836, 25.03], [-17.116, 5.835, 25.004], [-3.28, 5.805, 24.9], [-6.724, 5.807, 24.874], [-10.222, 5.801, 24.903], [-15.383, 3.445, 24.999], [-1.531, 3.438, 24.953], [-4.966, 3.418, 24.825], [-8.5, 3.413, 24.821], [-11.972, 3.439, 24.971], [-13.693, 2.019, 26.21], [-17.089, 2.018, 26.192], [-3.269, 2.034, 26.08], [-6.733, 2.025, 25.928], [-10.212, 2.039, 26.071], [-15.392, 5.083, 26.929], [-1.505, 5.084, 26.857], [-4.986, 5.031, 26.733], [-8.487, 5.031, 26.711], [-11.964, 5.088, 26.874]]}}, {"contact_face": "(001)", "contact_strains_percent": [5.9, -6.9], "area_angstrom2": 105.8, "formula": "Ge43Pt50Te51Zn51", "electron_barrier_eV": 1.29, "hole_barrier_eV": 0.67, "interface_energy_J_per_m2": 0.94, "rough_electron_barriers_at_the_semiconductors_upper_and_lower_faces_from_the_field_in_its_middle_eV": [1.35, 1.23], "depth_of_the_deepest_atom_whose_bonding_differs_from_the_bulks_angstrom": 4.1, "k_mesh": [4, 2, 1], "largest_force_eV_per_angstrom": 0.052, "relaxation_settled": true, "thickest_mixed_layer_angstrom": 0.4, "contact_atoms": 93, "contact_atoms_over_3.6_angstrom_from_the_semiconductors": 64, "structure_from_the_learned_potential": {"lattice_angstrom": [[0.0, 6.115, 0.0], [-17.295, 0.0, 0.0], [-0.003, -0.332, 41.836]], "species": ["Pt", "Pt", "Pt", "Pt", "Pt", "Ge", "Ge", "Ge", "Ge", "Ge", "Ge", "Ge", "Ge", "Ge", "Ge", "Pt", "Pt", "Pt", "Pt", "Pt", "Pt", "Pt", "Pt", "Pt", "Pt", "Zn", "Zn", "Te", "Te", "Te", "Zn", "Te", "Te", "Te", "Te", "Zn", "Zn", "Zn", "Te", "Zn", "Zn", "Zn", "Zn", "Te", "Te", "Te", "Te", "Te", "Te", "Te", "Zn", "Zn", "Zn", "Zn", "Te", "Te", "Te", "Te", "Zn", "Zn", "Zn", "Zn", "Te", "Te", "Te", "Te", "Zn", "Zn", "Zn", "Zn", "Te", "Te", "Te", "Te", "Zn", "Zn", "Zn", "Zn", "Te", "Te", "Te", "Te", "Zn", "Zn", "Zn", "Zn", "Te", "Te", "Te", "Te", "Zn", "Zn", "Zn", "Zn", "Te", "Te", "Zn", "Zn", "Zn", "Zn", "Te", "Te", "Zn", "Zn", "Te", "Te", "Te", "Zn", "Zn", "Te", "Te", "Te", "Zn", "Zn", "Zn", "Zn", "Te", "Te", "Zn", "Zn", "Te", "Te", "Te", "Te", "Zn", "Zn", "Ge", "Ge", "Ge", "Zn", "Pt", "Pt", "Pt", "Pt", "Pt", "Pt", "Pt", "Pt", "Pt", "Pt", "Ge", "Ge", "Ge", "Ge", "Ge", "Ge", "Ge", "Ge", "Ge", "Ge", "Pt", "Pt", "Pt", "Pt", "Pt", "Pt", "Pt", "Pt", "Pt", "Pt", "Ge", "Ge", "Ge", "Ge", "Ge", "Ge", "Ge", "Ge", "Ge", "Ge", "Pt", "Pt", "Pt", "Pt", "Pt", "Pt", "Pt", "Pt", "Pt", "Pt", "Ge", "Ge", "Ge", "Ge", "Ge", "Ge", "Ge", "Ge", "Ge", "Ge", "Pt", "Pt", "Pt", "Pt", "Pt"], "cartesian_positions_angstrom": [[-16.042, 2.645, -15.564], [-5.598, 2.642, -15.541], [-9.116, 2.607, -15.588], [-12.54, 2.591, -15.609], [-2.169, 2.64, -15.496], [-10.83, 0.76, -14.829], [-3.913, 0.625, -14.662], [-0.424, 0.631, -14.674], [-7.393, 0.63, -14.696], [-14.248, 0.623, -14.705], [-12.507, 4.452, -13.906], [-9.148, 4.48, -13.873], [-5.681, 4.48, -13.757], [-15.953, 4.49, -13.766], [-2.168, 4.447, -13.731], [-14.208, 2.69, -13.348], [-7.461, 2.689, -13.329], [-0.369, 2.652, -13.25], [-3.962, 2.647, -13.242], [-10.816, 2.698, -13.178], [-10.858, 5.715, -12.583], [-3.936, 5.571, -12.416], [-0.404, 5.578, -12.424], [-7.532, 5.577, -12.409], [-14.084, 5.579, -12.417], [-12.525, 1.419, -11.891], [-9.139, 1.374, -11.893], [-2.161, 1.511, -11.574], [-5.887, 1.52, -11.538], [-15.737, 1.504, -11.533], [-10.807, 3.667, -10.787], [-13.143, 4.673, -9.909], [-8.478, 4.679, -9.9], [-4.239, 4.636, -9.754], [-0.082, 4.635, -9.76], [-15.241, 3.131, -9.452], [-6.378, 3.138, -9.45], [-2.16, 3.114, -9.402], [-10.812, 1.675, -7.769], [-8.784, 0.033, -7.597], [-12.835, 0.029, -7.601], [-17.279, 6.104, -7.556], [-4.338, 6.108, -7.553], [-15.106, 1.467, -7.482], [-6.512, 1.471, -7.483], [-2.16, 1.461, -7.444], [-12.971, 4.586, -5.405], [-8.647, 4.586, -5.405], [-4.324, 4.586, -5.405], [0.0, 4.586, -5.405], [-10.809, 3.057, -5.405], [-6.486, 3.057, -5.405], [-2.162, 3.057, -5.405], [-15.133, 3.057, -5.405], [-10.809, 1.529, -3.243], [-6.486, 1.529, -3.243], [-2.162, 1.529, -3.243], [-15.133, 1.529, -3.243], [-8.647, 0.0, -3.243], [-4.324, 0.0, -3.243], [0.0, 0.0, -3.243], [-12.971, 0.0, -3.243], [-8.647, 4.586, -1.081], [-4.324, 4.586, -1.081], [0.0, 4.586, -1.081], [-12.971, 4.586, -1.081], [-6.486, 3.057, -1.081], [-2.162, 3.057, -1.081], [-15.133, 3.057, -1.081], [-10.809, 3.057, -1.081], [-6.486, 1.529, 1.081], [-2.162, 1.529, 1.081], [-15.133, 1.529, 1.081], [-10.809, 1.529, 1.081], [-4.324, 0.0, 1.081], [0.0, 0.0, 1.081], [-12.971, 0.0, 1.081], [-8.647, 0.0, 1.081], [-4.324, 4.586, 3.243], [0.0, 4.586, 3.243], [-12.971, 4.586, 3.243], [-8.647, 4.586, 3.243], [-2.162, 3.057, 3.243], [-15.133, 3.057, 3.243], [-10.809, 3.057, 3.243], [-6.486, 3.057, 3.243], [-2.162, 1.529, 5.405], [-15.133, 1.529, 5.405], [-10.809, 1.529, 5.405], [-6.486, 1.529, 5.405], [0.0, 0.0, 5.405], [-12.971, 0.0, 5.405], [-8.647, 0.0, 5.405], [-4.324, 0.0, 5.405], [-8.62, 4.558, 7.516], [-12.99, 4.559, 7.517], [-10.803, 3.07, 7.535], [-15.177, 3.064, 7.555], [-6.435, 3.058, 7.563], [-2.159, 3.045, 7.589], [-4.297, 4.614, 7.62], [-0.023, 4.616, 7.624], [-12.996, 0.015, 9.62], [-8.597, 6.111, 9.633], [-10.795, 1.465, 9.625], [-15.165, 1.533, 9.712], [-6.444, 1.528, 9.725], [-0.021, 6.116, 9.843], [-4.296, 6.113, 9.838], [-2.157, 1.584, 9.819], [-8.627, 4.478, 11.696], [-12.953, 4.492, 11.678], [-10.791, 2.992, 11.755], [-15.175, 3.095, 11.85], [-6.43, 3.03, 11.91], [-2.158, 3.247, 11.921], [-4.353, 4.682, 12.104], [-17.268, 4.708, 12.131], [-8.682, 5.962, 13.828], [-12.844, 5.967, 13.803], [-10.774, 1.461, 13.905], [-14.939, 1.495, 13.97], [-2.181, 1.639, 14.044], [-6.6, 1.456, 14.053], [-4.382, 6.079, 14.54], [-17.214, 0.139, 14.534], [-8.933, 4.321, 15.682], [-12.581, 4.457, 15.74], [-2.295, 4.432, 15.758], [-15.984, 3.859, 15.858], [-10.862, 2.604, 16.357], [-14.023, 2.388, 16.4], [-7.433, 2.435, 16.45], [-0.737, 2.348, 16.428], [-3.657, 2.326, 16.483], [-0.3, 5.419, 16.953], [-4.197, 5.393, 17.03], [-14.405, 5.414, 17.239], [-10.68, 5.358, 17.231], [-7.338, 5.478, 17.273], [-2.22, 0.857, 17.787], [-16.018, 1.233, 17.614], [-9.109, 1.171, 17.73], [-12.448, 1.02, 17.71], [-5.618, 1.24, 17.688], [-14.21, 3.423, 18.679], [-0.458, 3.424, 18.658], [-3.932, 3.469, 18.656], [-7.354, 3.47, 18.705], [-10.815, 3.416, 18.751], [-12.553, 5.352, 19.506], [-16.161, 5.392, 19.5], [-2.144, 5.213, 19.506], [-5.599, 5.397, 19.54], [-9.056, 5.374, 19.578], [-12.543, 2.244, 20.153], [-15.988, 2.3, 20.055], [-2.21, 2.25, 20.115], [-5.609, 2.302, 20.122], [-9.065, 2.277, 20.137], [-14.338, 0.355, 20.843], [-0.489, 0.433, 20.922], [-3.866, 0.386, 20.911], [-7.322, 0.399, 20.927], [-10.819, 0.371, 20.902], [-12.569, 4.162, 21.807], [-16.05, 4.189, 21.772], [-2.181, 4.143, 21.845], [-5.61, 4.197, 21.818], [-9.07, 4.183, 21.828], [-14.324, 2.258, 22.502], [-0.435, 2.32, 22.554], [-3.907, 2.289, 22.57], [-7.334, 2.301, 22.542], [-10.805, 2.285, 22.518], [-14.319, 5.325, 23.218], [-0.468, 5.369, 23.271], [-3.889, 5.362, 23.278], [-7.34, 5.338, 23.272], [-10.836, 5.342, 23.235], [-12.565, 1.123, 23.915], [-16.014, 1.12, 23.989], [-2.166, 1.144, 24.017], [-5.628, 1.127, 24.007], [-9.081, 1.12, 23.948], [-14.306, 3.421, 24.862], [-0.464, 3.458, 24.915], [-3.884, 3.451, 24.922], [-7.34, 3.423, 24.903], [-10.824, 3.423, 24.842], [-12.562, 5.332, 25.62], [-16.003, 5.359, 25.693], [-2.178, 5.371, 25.722], [-5.642, 5.362, 25.707], [-9.106, 5.332, 25.643]]}, "structure_relaxed_in_r2scan": {"lattice_angstrom": [[0.0, 6.115, 0.0], [-17.295, 0.0, 0.0], [-0.007, -0.263, 41.824]], "species": ["Pt", "Pt", "Pt", "Pt", "Pt", "Ge", "Ge", "Ge", "Ge", "Ge", "Ge", "Ge", "Ge", "Ge", "Ge", "Pt", "Pt", "Pt", "Pt", "Pt", "Pt", "Pt", "Pt", "Pt", "Pt", "Zn", "Zn", "Te", "Te", "Te", "Zn", "Te", "Te", "Te", "Te", "Zn", "Zn", "Zn", "Te", "Zn", "Zn", "Zn", "Zn", "Te", "Te", "Te", "Te", "Te", "Te", "Te", "Zn", "Zn", "Zn", "Zn", "Te", "Te", "Te", "Te", "Zn", "Zn", "Zn", "Zn", "Te", "Te", "Te", "Te", "Zn", "Zn", "Zn", "Zn", "Te", "Te", "Te", "Te", "Zn", "Zn", "Zn", "Zn", "Te", "Te", "Te", "Te", "Zn", "Zn", "Zn", "Zn", "Te", "Te", "Te", "Te", "Zn", "Zn", "Zn", "Zn", "Te", "Te", "Zn", "Zn", "Zn", "Zn", "Te", "Te", "Zn", "Zn", "Te", "Te", "Te", "Zn", "Zn", "Te", "Te", "Te", "Zn", "Zn", "Zn", "Zn", "Te", "Te", "Zn", "Zn", "Te", "Te", "Te", "Te", "Zn", "Zn", "Ge", "Ge", "Ge", "Zn", "Pt", "Pt", "Pt", "Pt", "Pt", "Pt", "Pt", "Pt", "Pt", "Pt", "Ge", "Ge", "Ge", "Ge", "Ge", "Ge", "Ge", "Ge", "Ge", "Ge", "Pt", "Pt", "Pt", "Pt", "Pt", "Pt", "Pt", "Pt", "Pt", "Pt", "Ge", "Ge", "Ge", "Ge", "Ge", "Ge", "Ge", "Ge", "Ge", "Ge", "Pt", "Pt", "Pt", "Pt", "Pt", "Pt", "Pt", "Pt", "Pt", "Pt", "Ge", "Ge", "Ge", "Ge", "Ge", "Ge", "Ge", "Ge", "Ge", "Ge", "Pt", "Pt", "Pt", "Pt", "Pt"], "cartesian_positions_angstrom": [[-16.037, 2.564, -15.597], [-5.59, 2.57, -15.579], [-9.115, 2.535, -15.572], [-12.534, 2.535, -15.593], [-2.171, 2.603, -15.474], [-10.824, 0.724, -14.851], [-3.906, 0.603, -14.688], [-0.431, 0.6, -14.697], [-7.395, 0.593, -14.713], [-14.25, 0.598, -14.729], [-12.541, 4.401, -13.872], [-9.103, 4.39, -13.856], [-5.664, 4.434, -13.765], [-15.976, 4.429, -13.795], [-2.167, 4.388, -13.687], [-14.232, 2.643, -13.343], [-7.396, 2.638, -13.332], [-0.358, 2.579, -13.224], [-3.975, 2.585, -13.213], [-10.838, 2.632, -13.078], [-10.822, 5.669, -12.626], [-3.946, 5.538, -12.41], [-0.382, 5.536, -12.418], [-7.498, 5.521, -12.378], [-14.164, 5.511, -12.394], [-12.582, 1.319, -11.922], [-9.076, 1.331, -11.932], [-2.163, 1.491, -11.55], [-5.871, 1.475, -11.528], [-15.755, 1.486, -11.533], [-10.815, 3.506, -10.693], [-13.104, 4.721, -9.904], [-8.519, 4.703, -9.896], [-4.234, 4.64, -9.735], [-0.093, 4.645, -9.736], [-15.234, 3.198, -9.474], [-6.386, 3.189, -9.47], [-2.161, 3.119, -9.395], [-10.81, 1.692, -7.773], [-8.78, 0.041, -7.59], [-12.842, 0.045, -7.587], [-17.268, 6.119, -7.556], [-4.35, 6.116, -7.556], [-15.096, 1.504, -7.503], [-6.523, 1.497, -7.499], [-2.162, 1.463, -7.435], [-12.971, 4.586, -5.405], [-8.647, 4.586, -5.405], [-4.324, 4.586, -5.405], [0.0, 4.586, -5.405], [-10.809, 3.057, -5.405], [-6.486, 3.057, -5.405], [-2.162, 3.057, -5.405], [-15.133, 3.057, -5.405], [-10.809, 1.529, -3.243], [-6.486, 1.529, -3.243], [-2.162, 1.529, -3.243], [-15.133, 1.529, -3.243], [-8.647, 0.0, -3.243], [-4.324, 0.0, -3.243], [0.0, 0.0, -3.243], [-12.971, 0.0, -3.243], [-8.647, 4.586, -1.081], [-4.324, 4.586, -1.081], [0.0, 4.586, -1.081], [-12.971, 4.586, -1.081], [-6.486, 3.057, -1.081], [-2.162, 3.057, -1.081], [-15.133, 3.057, -1.081], [-10.809, 3.057, -1.081], [-6.486, 1.529, 1.081], [-2.162, 1.529, 1.081], [-15.133, 1.529, 1.081], [-10.809, 1.529, 1.081], [-4.324, 0.0, 1.081], [0.0, 0.0, 1.081], [-12.971, 0.0, 1.081], [-8.647, 0.0, 1.081], [-4.324, 4.586, 3.243], [0.0, 4.586, 3.243], [-12.971, 4.586, 3.243], [-8.647, 4.586, 3.243], [-2.162, 3.057, 3.243], [-15.133, 3.057, 3.243], [-10.809, 3.057, 3.243], [-6.486, 3.057, 3.243], [-2.162, 1.529, 5.405], [-15.133, 1.529, 5.405], [-10.809, 1.529, 5.405], [-6.486, 1.529, 5.405], [0.0, 0.0, 5.405], [-12.971, 0.0, 5.405], [-8.647, 0.0, 5.405], [-4.324, 0.0, 5.405], [-8.624, 4.565, 7.519], [-12.994, 4.566, 7.518], [-10.808, 3.076, 7.54], [-15.182, 3.073, 7.556], [-6.437, 3.068, 7.561], [-2.163, 3.044, 7.598], [-4.298, 4.621, 7.62], [-0.028, 4.622, 7.626], [-13.008, 0.021, 9.629], [-8.605, 6.13, 9.634], [-10.806, 1.473, 9.628], [-15.165, 1.554, 9.72], [-6.458, 1.553, 9.725], [-0.017, 6.143, 9.836], [-4.317, 6.132, 9.835], [-2.166, 1.598, 9.84], [-8.648, 4.509, 11.704], [-12.966, 4.504, 11.692], [-10.802, 3.005, 11.753], [-15.176, 3.072, 11.895], [-6.448, 3.061, 11.911], [-2.178, 3.327, 11.891], [-4.385, 4.733, 12.099], [-17.26, 4.735, 12.115], [-8.711, 5.946, 13.875], [-12.827, 5.952, 13.842], [-10.782, 1.477, 13.887], [-14.97, 1.437, 13.985], [-2.189, 1.825, 14.141], [-6.64, 1.482, 14.043], [-4.429, 6.184, 14.587], [-17.284, 0.079, 14.569], [-8.935, 4.329, 15.756], [-12.594, 4.389, 15.749], [-2.38, 4.542, 15.474], [-15.953, 3.94, 15.922], [-10.864, 2.566, 16.338], [-14.084, 2.35, 16.389], [-7.422, 2.421, 16.438], [-0.612, 2.248, 16.474], [-3.675, 2.389, 16.445], [-0.458, 5.319, 16.954], [-4.18, 5.382, 17.03], [-14.31, 5.382, 17.318], [-10.731, 5.287, 17.267], [-7.284, 5.438, 17.318], [-2.264, 0.894, 17.769], [-15.997, 1.122, 17.657], [-9.12, 1.111, 17.669], [-12.434, 1.02, 17.697], [-5.624, 1.21, 17.684], [-14.245, 3.374, 18.682], [-0.468, 3.417, 18.671], [-3.926, 3.477, 18.654], [-7.355, 3.424, 18.698], [-10.816, 3.368, 18.756], [-12.524, 5.344, 19.565], [-16.151, 5.369, 19.495], [-2.146, 5.252, 19.485], [-5.569, 5.374, 19.562], [-9.05, 5.367, 19.575], [-12.558, 2.254, 20.114], [-16.012, 2.3, 20.055], [-2.216, 2.274, 20.087], [-5.599, 2.301, 20.08], [-9.061, 2.273, 20.105], [-14.339, 0.343, 20.836], [-0.491, 0.418, 20.895], [-3.854, 0.378, 20.907], [-7.313, 0.382, 20.902], [-10.801, 0.372, 20.902], [-12.572, 4.147, 21.824], [-16.053, 4.166, 21.784], [-2.187, 4.146, 21.835], [-5.606, 4.171, 21.824], [-9.066, 4.157, 21.824], [-14.308, 2.247, 22.493], [-0.451, 2.28, 22.533], [-3.908, 2.265, 22.55], [-7.333, 2.278, 22.524], [-10.822, 2.27, 22.513], [-14.325, 5.313, 23.222], [-0.461, 5.332, 23.266], [-3.892, 5.335, 23.285], [-7.332, 5.32, 23.257], [-10.82, 5.303, 23.234], [-12.569, 1.097, 23.913], [-16.02, 1.103, 23.96], [-2.173, 1.118, 24.012], [-5.63, 1.102, 23.985], [-9.082, 1.104, 23.933], [-14.298, 3.42, 24.854], [-0.477, 3.444, 24.902], [-3.878, 3.441, 24.906], [-7.356, 3.42, 24.888], [-10.826, 3.415, 24.856], [-12.55, 5.341, 25.63], [-16.01, 5.343, 25.7], [-2.178, 5.359, 25.733], [-5.644, 5.342, 25.722], [-9.107, 5.334, 25.642]]}}, {"contact_face": "(010)", "contact_strains_percent": [-0.1, -0.1], "area_angstrom2": 105.8, "formula": "Ge45Pt48Te48Zn50", "electron_barrier_eV": 1.03, "hole_barrier_eV": 0.93, "interface_energy_J_per_m2": 1.05, "rough_electron_barriers_at_the_semiconductors_upper_and_lower_faces_from_the_field_in_its_middle_eV": [1.18, 0.87], "k_mesh": [4, 2, 1], "largest_force_eV_per_angstrom": 0.103, "relaxation_settled": true, "thickest_mixed_layer_angstrom": 1.4, "contact_atoms": 93, "contact_atoms_over_3.6_angstrom_from_the_semiconductors": 60, "structure_from_the_learned_potential": {"lattice_angstrom": [[0.0, 6.115, 0.0], [-17.295, 0.0, 0.0], [-5.92, 0.061, 41.089]], "species": ["Pt", "Ge", "Ge", "Ge", "Pt", "Pt", "Ge", "Ge", "Pt", "Ge", "Pt", "Pt", "Pt", "Pt", "Ge", "Pt", "Pt", "Ge", "Pt", "Ge", "Ge", "Zn", "Ge", "Pt", "Pt", "Zn", "Zn", "Te", "Zn", "Zn", "Te", "Te", "Te", "Te", "Te", "Te", "Zn", "Zn", "Zn", "Te", "Zn", "Zn", "Te", "Te", "Zn", "Zn", "Te", "Zn", "Te", "Te", "Te", "Te", "Te", "Zn", "Zn", "Zn", "Zn", "Te", "Te", "Te", "Te", "Zn", "Zn", "Zn", "Zn", "Te", "Te", "Te", "Te", "Zn", "Zn", "Zn", "Zn", "Te", "Te", "Te", "Te", "Zn", "Zn", "Zn", "Zn", "Te", "Te", "Te", "Te", "Zn", "Zn", "Zn", "Zn", "Te", "Te", "Te", "Te", "Zn", "Zn", "Zn", "Zn", "Zn", "Te", "Te", "Zn", "Te", "Te", "Zn", "Zn", "Zn", "Zn", "Zn", "Te", "Zn", "Te", "Te", "Te", "Te", "Te", "Te", "Zn", "Zn", "Zn", "Te", "Zn", "Pt", "Ge", "Ge", "Ge", "Pt", "Pt", "Zn", "Ge", "Pt", "Pt", "Ge", "Pt", "Ge", "Ge", "Pt", "Ge", "Pt", "Pt", "Ge", "Pt", "Ge", "Pt", "Pt", "Pt", "Pt", "Ge", "Ge", "Ge", "Ge", "Ge", "Ge", "Pt", "Pt", "Pt", "Pt", "Pt", "Pt", "Pt", "Pt", "Pt", "Ge", "Ge", "Ge", "Ge", "Ge", "Ge", "Pt", "Pt", "Pt", "Ge", "Ge", "Ge", "Ge", "Ge", "Ge", "Pt", "Pt", "Pt", "Pt", "Pt", "Pt", "Pt", "Pt", "Pt", "Ge", "Ge", "Ge", "Ge", "Ge", "Ge"], "cartesian_positions_angstrom": [[-12.565, 1.889, -16.214], [-14.384, 3.58, -16.144], [-2.759, 3.605, -15.966], [-11.458, 5.656, -16.07], [-6.795, 1.95, -16.039], [-15.501, 1.234, -16.053], [-8.583, 3.659, -15.97], [-5.848, 5.692, -15.98], [-3.922, 1.27, -15.908], [-0.072, 5.601, -15.96], [-9.683, 1.317, -15.87], [-1.036, 1.849, -15.861], [-4.102, 4.933, -14.367], [-15.551, 4.926, -14.415], [-13.677, 0.459, -14.431], [-12.688, 4.276, -14.376], [-9.86, 4.894, -14.219], [-5.119, 2.668, -14.162], [-6.952, 4.391, -14.137], [-2.231, 0.418, -14.07], [-16.417, 2.642, -14.141], [-7.995, 0.668, -14.051], [-10.836, 2.604, -14.061], [-1.075, 4.262, -14.024], [-12.815, 1.84, -12.692], [-16.889, 5.5, -12.266], [-5.269, 5.438, -12.217], [-1.919, 2.315, -12.224], [-12.098, 5.467, -12.232], [-8.487, 4.755, -12.138], [-6.427, 1.692, -11.955], [-15.31, 1.626, -11.851], [-10.359, 1.328, -11.58], [-4.357, 4.653, -9.802], [-12.945, 4.551, -9.833], [-0.04, 4.698, -9.74], [-2.185, 3.136, -9.707], [-15.209, 3.159, -9.675], [-6.41, 3.045, -9.612], [-8.63, 4.472, -9.579], [-10.851, 2.992, -9.584], [-12.987, 6.056, -7.61], [-2.178, 1.553, -7.607], [-15.114, 1.54, -7.589], [-4.307, 6.098, -7.566], [0.003, 0.057, -7.532], [-6.458, 1.49, -7.532], [-8.636, 0.042, -7.508], [-10.834, 1.462, -7.488], [-12.971, 4.586, -5.405], [-8.647, 4.586, -5.405], [-4.324, 4.586, -5.405], [0.0, 4.586, -5.405], [-10.809, 3.057, -5.405], [-6.486, 3.057, -5.405], [-2.162, 3.057, -5.405], [-15.133, 3.057, -5.405], [-10.809, 1.529, -3.243], [-6.486, 1.529, -3.243], [-2.162, 1.529, -3.243], [-15.133, 1.529, -3.243], [-8.647, 0.0, -3.243], [-4.324, 0.0, -3.243], [0.0, 0.0, -3.243], [-12.971, 0.0, -3.243], [-8.647, 4.586, -1.081], [-4.324, 4.586, -1.081], [0.0, 4.586, -1.081], [-12.971, 4.586, -1.081], [-6.486, 3.057, -1.081], [-2.162, 3.057, -1.081], [-15.133, 3.057, -1.081], [-10.809, 3.057, -1.081], [-6.486, 1.529, 1.081], [-2.162, 1.529, 1.081], [-15.133, 1.529, 1.081], [-10.809, 1.529, 1.081], [-4.324, 0.0, 1.081], [0.0, 0.0, 1.081], [-12.971, 0.0, 1.081], [-8.647, 0.0, 1.081], [-4.324, 4.586, 3.243], [0.0, 4.586, 3.243], [-12.971, 4.586, 3.243], [-8.647, 4.586, 3.243], [-2.162, 3.057, 3.243], [-15.133, 3.057, 3.243], [-10.809, 3.057, 3.243], [-6.486, 3.057, 3.243], [-2.162, 1.529, 5.405], [-15.133, 1.529, 5.405], [-10.809, 1.529, 5.405], [-6.486, 1.529, 5.405], [0.0, 0.0, 5.405], [-12.971, 0.0, 5.405], [-8.647, 0.0, 5.405], [-4.324, 0.0, 5.405], [-10.832, 3.117, 7.51], [-17.298, 4.54, 7.533], [-4.28, 4.573, 7.537], [-6.449, 3.108, 7.531], [-8.638, 4.6, 7.589], [-13.014, 4.574, 7.583], [-2.14, 2.97, 7.613], [-15.161, 3.001, 7.608], [-4.25, 0.165, 9.513], [-8.608, 0.136, 9.622], [-0.143, 6.088, 9.646], [-10.835, 1.555, 9.641], [-12.95, 6.076, 9.744], [-6.43, 1.65, 9.739], [-15.166, 1.415, 9.782], [-2.151, 1.634, 9.854], [-0.424, 4.346, 11.715], [-4.378, 4.936, 11.902], [-12.795, 4.511, 11.989], [-10.952, 2.591, 12.07], [-15.892, 2.534, 12.052], [-5.574, 2.564, 12.133], [-8.628, 5.579, 12.192], [-2.967, 3.712, 13.837], [-9.885, 1.274, 13.892], [-8.742, 3.558, 13.935], [-0.15, 5.762, 13.924], [-5.93, 5.781, 13.96], [-4.073, 1.368, 14.019], [-1.176, 1.911, 14.002], [-14.35, 3.462, 14.047], [-11.824, 5.9, 14.086], [-6.874, 1.963, 14.207], [-15.647, 1.309, 14.174], [-13.737, 0.624, 15.482], [-9.939, 4.996, 15.702], [-2.352, 0.668, 15.725], [-10.947, 2.593, 15.73], [-1.306, 4.444, 15.744], [-5.095, 2.717, 15.788], [-7.035, 4.404, 15.775], [-15.646, 5.054, 15.762], [-16.788, 2.741, 15.756], [-4.171, 5.063, 15.861], [-8.178, 0.623, 15.847], [-12.755, 4.28, 15.889], [-4.105, 1.338, 17.693], [-9.846, 1.323, 17.711], [-15.673, 1.357, 17.655], [-8.816, 3.729, 17.624], [-14.572, 3.702, 17.579], [-3.014, 3.736, 17.65], [-5.939, 5.73, 17.646], [-11.625, 5.714, 17.639], [-0.141, 5.716, 17.603], [-6.963, 2.024, 17.602], [-12.779, 1.879, 17.427], [-1.236, 2.012, 17.588], [-7.024, 4.386, 19.505], [-12.775, 4.337, 19.395], [-1.214, 4.38, 19.472], [-9.892, 5.067, 19.548], [-15.63, 5.066, 19.493], [-4.128, 5.068, 19.494], [-5.224, 2.672, 19.509], [-10.965, 2.649, 19.514], [-16.702, 2.665, 19.494], [-8.065, 0.678, 19.509], [-13.819, 0.668, 19.4], [-2.284, 0.65, 19.466], [-4.119, 1.298, 21.325], [-9.88, 1.314, 21.415], [-15.61, 1.323, 21.356], [-8.838, 3.73, 21.414], [-14.533, 3.732, 21.338], [-3.052, 3.698, 21.334], [-5.946, 5.714, 21.365], [-11.682, 5.708, 21.33], [-0.113, 5.721, 21.328], [-7.014, 2.007, 21.385], [-12.747, 1.99, 21.292], [-1.215, 2.009, 21.293], [-7.022, 4.35, 23.23], [-12.748, 4.382, 23.157], [-1.184, 4.347, 23.135], [-9.898, 5.052, 23.35], [-15.602, 5.055, 23.25], [-4.143, 5.04, 23.176], [-5.225, 2.624, 23.204], [-10.939, 2.65, 23.27], [-16.639, 2.638, 23.227], [-8.099, 0.675, 23.286], [-13.855, 0.703, 23.218], [-2.314, 0.606, 23.115]]}, "structure_relaxed_in_r2scan": {"lattice_angstrom": [[0.0, 6.115, 0.0], [-17.295, 0.0, 0.0], [-5.955, 0.077, 41.04]], "species": ["Pt", "Ge", "Ge", "Ge", "Pt", "Pt", "Ge", "Ge", "Pt", "Ge", "Pt", "Pt", "Pt", "Pt", "Ge", "Pt", "Pt", "Ge", "Pt", "Ge", "Ge", "Zn", "Ge", "Pt", "Pt", "Zn", "Zn", "Te", "Zn", "Zn", "Te", "Te", "Te", "Te", "Te", "Te", "Zn", "Zn", "Zn", "Te", "Zn", "Zn", "Te", "Te", "Zn", "Zn", "Te", "Zn", "Te", "Te", "Te", "Te", "Te", "Zn", "Zn", "Zn", "Zn", "Te", "Te", "Te", "Te", "Zn", "Zn", "Zn", "Zn", "Te", "Te", "Te", "Te", "Zn", "Zn", "Zn", "Zn", "Te", "Te", "Te", "Te", "Zn", "Zn", "Zn", "Zn", "Te", "Te", "Te", "Te", "Zn", "Zn", "Zn", "Zn", "Te", "Te", "Te", "Te", "Zn", "Zn", "Zn", "Zn", "Zn", "Te", "Te", "Zn", "Te", "Te", "Zn", "Zn", "Zn", "Zn", "Zn", "Te", "Zn", "Te", "Te", "Te", "Te", "Te", "Te", "Zn", "Zn", "Zn", "Te", "Zn", "Pt", "Ge", "Ge", "Ge", "Pt", "Pt", "Zn", "Ge", "Pt", "Pt", "Ge", "Pt", "Ge", "Ge", "Pt", "Ge", "Pt", "Pt", "Ge", "Pt", "Ge", "Pt", "Pt", "Pt", "Pt", "Ge", "Ge", "Ge", "Ge", "Ge", "Ge", "Pt", "Pt", "Pt", "Pt", "Pt", "Pt", "Pt", "Pt", "Pt", "Ge", "Ge", "Ge", "Ge", "Ge", "Ge", "Pt", "Pt", "Pt", "Ge", "Ge", "Ge", "Ge", "Ge", "Ge", "Pt", "Pt", "Pt", "Pt", "Pt", "Pt", "Pt", "Pt", "Pt", "Ge", "Ge", "Ge", "Ge", "Ge", "Ge"], "cartesian_positions_angstrom": [[-12.568, 1.876, -16.135], [-14.354, 3.557, -16.11], [-2.743, 3.565, -15.971], [-11.432, 5.638, -16.019], [-6.789, 1.956, -16.007], [-15.49, 1.183, -16.049], [-8.553, 3.624, -15.985], [-5.796, 5.681, -15.957], [-3.888, 1.19, -15.968], [-0.032, 5.57, -15.92], [-9.69, 1.289, -15.86], [-1.004, 1.824, -15.832], [-4.022, 4.878, -14.332], [-15.518, 4.874, -14.373], [-13.685, 0.415, -14.421], [-12.629, 4.268, -14.317], [-9.757, 4.878, -14.25], [-5.049, 2.634, -14.24], [-6.887, 4.362, -14.105], [-2.244, 0.437, -14.071], [-16.437, 2.625, -14.159], [-7.942, 0.622, -14.112], [-10.754, 2.616, -14.036], [-1.076, 4.284, -13.999], [-12.821, 1.892, -12.737], [-16.942, 5.548, -12.273], [-5.285, 5.51, -12.282], [-1.738, 2.261, -12.158], [-12.327, 5.499, -12.146], [-8.447, 4.722, -12.146], [-6.483, 1.805, -12.018], [-15.288, 1.616, -11.861], [-10.398, 1.259, -11.603], [-4.377, 4.705, -9.836], [-12.987, 4.527, -9.771], [-0.065, 4.728, -9.738], [-2.226, 3.156, -9.725], [-15.267, 3.156, -9.696], [-6.397, 3.058, -9.616], [-8.655, 4.441, -9.596], [-10.888, 2.949, -9.628], [-13.005, 6.071, -7.601], [-2.192, 1.574, -7.603], [-15.131, 1.554, -7.583], [-4.315, 6.098, -7.581], [-0.011, 0.071, -7.535], [-6.468, 1.493, -7.533], [-8.647, 0.032, -7.538], [-10.842, 1.463, -7.487], [-12.971, 4.586, -5.405], [-8.647, 4.586, -5.405], [-4.324, 4.586, -5.405], [0.0, 4.586, -5.405], [-10.809, 3.057, -5.405], [-6.486, 3.057, -5.405], [-2.162, 3.057, -5.405], [-15.133, 3.057, -5.405], [-10.809, 1.529, -3.243], [-6.486, 1.529, -3.243], [-2.162, 1.529, -3.243], [-15.133, 1.529, -3.243], [-8.647, 0.0, -3.243], [-4.324, 0.0, -3.243], [0.0, 0.0, -3.243], [-12.971, 0.0, -3.243], [-8.647, 4.586, -1.081], [-4.324, 4.586, -1.081], [0.0, 4.586, -1.081], [-12.971, 4.586, -1.081], [-6.486, 3.057, -1.081], [-2.162, 3.057, -1.081], [-15.133, 3.057, -1.081], [-10.809, 3.057, -1.081], [-6.486, 1.529, 1.081], [-2.162, 1.529, 1.081], [-15.133, 1.529, 1.081], [-10.809, 1.529, 1.081], [-4.324, 0.0, 1.081], [0.0, 0.0, 1.081], [-12.971, 0.0, 1.081], [-8.647, 0.0, 1.081], [-4.324, 4.586, 3.243], [0.0, 4.586, 3.243], [-12.971, 4.586, 3.243], [-8.647, 4.586, 3.243], [-2.162, 3.057, 3.243], [-15.133, 3.057, 3.243], [-10.809, 3.057, 3.243], [-6.486, 3.057, 3.243], [-2.162, 1.529, 5.405], [-15.133, 1.529, 5.405], [-10.809, 1.529, 5.405], [-6.486, 1.529, 5.405], [0.0, 0.0, 5.405], [-12.971, 0.0, 5.405], [-8.647, 0.0, 5.405], [-4.324, 0.0, 5.405], [-10.84, 3.129, 7.524], [-17.297, 4.546, 7.526], [-4.276, 4.582, 7.539], [-6.44, 3.113, 7.545], [-8.631, 4.613, 7.571], [-13.007, 4.609, 7.606], [-2.135, 2.968, 7.628], [-15.151, 3.012, 7.631], [-4.279, 0.178, 9.517], [-8.578, 0.184, 9.578], [-0.117, 6.107, 9.641], [-10.807, 1.622, 9.685], [-12.921, 6.112, 9.806], [-6.422, 1.699, 9.772], [-15.163, 1.445, 9.812], [-2.157, 1.618, 9.844], [-0.474, 4.366, 11.665], [-4.361, 5.023, 11.978], [-12.834, 4.538, 12.047], [-10.768, 2.844, 12.058], [-15.972, 2.544, 12.08], [-5.532, 2.597, 12.185], [-8.971, 5.436, 12.055], [-2.932, 3.704, 13.87], [-9.892, 1.268, 13.836], [-8.686, 3.557, 13.924], [-0.144, 5.711, 13.899], [-5.893, 5.808, 14.067], [-4.049, 1.39, 14.03], [-1.193, 1.841, 14.004], [-14.359, 3.427, 14.077], [-11.824, 5.924, 14.127], [-6.891, 1.926, 14.184], [-15.669, 1.28, 14.16], [-13.789, 0.602, 15.515], [-9.888, 4.959, 15.668], [-2.351, 0.628, 15.746], [-10.981, 2.571, 15.645], [-1.278, 4.43, 15.751], [-5.13, 2.694, 15.809], [-7.026, 4.357, 15.785], [-15.661, 5.02, 15.73], [-16.802, 2.712, 15.731], [-4.163, 5.039, 15.879], [-8.177, 0.614, 15.83], [-12.724, 4.254, 15.875], [-4.121, 1.312, 17.669], [-9.921, 1.301, 17.626], [-15.676, 1.356, 17.607], [-8.826, 3.696, 17.607], [-14.562, 3.704, 17.554], [-2.989, 3.709, 17.635], [-5.96, 5.707, 17.656], [-11.654, 5.67, 17.634], [-0.128, 5.694, 17.613], [-7.016, 1.98, 17.638], [-12.798, 1.867, 17.46], [-1.25, 1.979, 17.582], [-7.0, 4.351, 19.521], [-12.775, 4.344, 19.435], [-1.197, 4.372, 19.521], [-9.871, 5.034, 19.5], [-15.632, 5.047, 19.45], [-4.095, 5.042, 19.445], [-5.22, 2.646, 19.479], [-10.995, 2.626, 19.47], [-16.705, 2.651, 19.462], [-8.086, 0.655, 19.489], [-13.84, 0.659, 19.408], [-2.292, 0.64, 19.462], [-4.146, 1.29, 21.297], [-9.891, 1.304, 21.327], [-15.624, 1.327, 21.312], [-8.825, 3.704, 21.372], [-14.528, 3.725, 21.312], [-3.028, 3.692, 21.319], [-5.929, 5.684, 21.344], [-11.667, 5.691, 21.316], [-0.1, 5.706, 21.354], [-7.028, 1.972, 21.387], [-12.764, 1.973, 21.299], [-1.22, 1.973, 21.289], [-6.992, 4.334, 23.228], [-12.729, 4.4, 23.151], [-1.159, 4.339, 23.177], [-9.849, 5.01, 23.259], [-15.573, 5.039, 23.217], [-4.131, 5.007, 23.142], [-5.223, 2.606, 23.178], [-10.957, 2.628, 23.206], [-16.656, 2.622, 23.212], [-8.09, 0.65, 23.255], [-13.856, 0.702, 23.211], [-2.326, 0.606, 23.116]]}}, {"contact_face": "(110)", "contact_strains_percent": [-0.1, -5.5], "area_angstrom2": 79.3, "formula": "Ge32Pt36Te36Zn35", "electron_barrier_eV": 1.35, "hole_barrier_eV": 0.61, "interface_energy_J_per_m2": 0.78, "rough_electron_barriers_at_the_semiconductors_upper_and_lower_faces_from_the_field_in_its_middle_eV": [1.28, 1.41], "k_mesh": [4, 2, 1], "largest_force_eV_per_angstrom": 0.109, "relaxation_settled": true, "thickest_mixed_layer_angstrom": 0.0, "contact_atoms": 68, "contact_atoms_over_3.6_angstrom_from_the_semiconductors": 45, "structure_from_the_learned_potential": {"lattice_angstrom": [[0.0, 6.115, 0.0], [-12.971, 0.0, 0.0], [2.811, 0.073, 39.689]], "species": ["Pt", "Pt", "Pt", "Pt", "Ge", "Ge", "Ge", "Ge", "Pt", "Pt", "Pt", "Pt", "Ge", "Ge", "Ge", "Ge", "Pt", "Pt", "Pt", "Pt", "Zn", "Te", "Zn", "Te", "Te", "Te", "Te", "Zn", "Zn", "Te", "Zn", "Zn", "Zn", "Te", "Te", "Te", "Zn", "Te", "Te", "Te", "Zn", "Zn", "Zn", "Te", "Te", "Te", "Zn", "Zn", "Zn", "Te", "Te", "Te", "Zn", "Zn", "Zn", "Te", "Te", "Te", "Zn", "Zn", "Zn", "Te", "Te", "Te", "Zn", "Zn", "Zn", "Te", "Te", "Te", "Zn", "Zn", "Zn", "Zn", "Te", "Te", "Te", "Zn", "Zn", "Zn", "Zn", "Zn", "Te", "Te", "Te", "Te", "Te", "Te", "Zn", "Zn", "Zn", "Pt", "Pt", "Pt", "Pt", "Ge", "Ge", "Ge", "Ge", "Pt", "Pt", "Pt", "Pt", "Ge", "Ge", "Ge", "Ge", "Pt", "Pt", "Pt", "Pt", "Ge", "Ge", "Ge", "Ge", "Pt", "Pt", "Pt", "Pt", "Ge", "Ge", "Ge", "Ge", "Pt", "Pt", "Pt", "Pt", "Ge", "Ge", "Ge", "Ge", "Pt", "Pt", "Pt", "Pt", "Ge", "Ge", "Ge", "Ge"], "cartesian_positions_angstrom": [[-1.887, 0.262, -16.614], [-8.398, 0.253, -16.56], [-11.635, 3.215, -16.493], [-5.118, 3.249, -16.495], [-5.976, 0.824, -15.905], [-12.562, 0.9, -15.793], [-3.296, 1.932, -15.42], [-9.853, 1.91, -15.323], [-10.721, 5.636, -14.996], [-7.442, 2.625, -15.04], [-4.122, 5.705, -14.902], [-0.858, 2.821, -14.789], [-8.3, 4.95, -14.451], [-1.74, 5.185, -14.319], [-5.622, 3.905, -13.702], [-12.076, 4.145, -13.566], [-3.242, 3.438, -13.47], [-6.526, 0.068, -13.352], [-9.779, 3.378, -13.278], [-0.021, 0.381, -13.224], [-4.148, 5.92, -12.2], [-7.136, 2.228, -12.034], [-8.786, 5.768, -11.958], [-2.135, 1.587, -11.904], [-10.841, 1.406, -11.81], [-12.945, 4.69, -9.909], [-4.269, 4.61, -9.818], [-2.02, 3.115, -9.658], [-10.934, 3.044, -9.649], [-8.724, 4.601, -9.601], [-6.485, 3.219, -9.572], [-0.006, 6.021, -7.633], [-4.29, 6.1, -7.597], [-6.464, 1.521, -7.579], [-2.138, 1.514, -7.567], [-10.859, 1.513, -7.52], [-8.675, 0.072, -7.504], [0.0, 4.586, -5.405], [-8.647, 4.586, -5.405], [-4.324, 4.586, -5.405], [-10.809, 3.057, -5.405], [-6.486, 3.057, -5.405], [-2.162, 3.057, -5.405], [-10.809, 1.529, -3.243], [-6.486, 1.529, -3.243], [-2.162, 1.529, -3.243], [-8.647, 0.0, -3.243], [-4.324, 0.0, -3.243], [0.0, 0.0, -3.243], [-8.647, 4.586, -1.081], [-4.324, 4.586, -1.081], [0.0, 4.586, -1.081], [-6.486, 3.057, -1.081], [-2.162, 3.057, -1.081], [-10.809, 3.057, -1.081], [-6.486, 1.529, 1.081], [-2.162, 1.529, 1.081], [-10.809, 1.529, 1.081], [-4.324, 0.0, 1.081], [0.0, 0.0, 1.081], [-8.647, 0.0, 1.081], [-4.324, 4.586, 3.243], [0.0, 4.586, 3.243], [-8.647, 4.586, 3.243], [-2.162, 3.057, 3.243], [-10.809, 3.057, 3.243], [-6.486, 3.057, 3.243], [-2.162, 1.529, 5.405], [-10.809, 1.529, 5.405], [-6.486, 1.529, 5.405], [0.0, 0.0, 5.405], [-8.647, 0.0, 5.405], [-4.324, 0.0, 5.405], [-10.847, 3.12, 7.522], [-4.289, 4.544, 7.532], [-0.044, 4.598, 7.567], [-8.638, 4.568, 7.565], [-6.45, 3.049, 7.577], [-2.156, 2.963, 7.622], [-8.701, 0.151, 9.555], [-0.129, 0.11, 9.637], [-4.124, 6.062, 9.66], [-6.4, 1.426, 9.703], [-10.876, 1.628, 9.703], [-2.182, 1.666, 9.901], [-4.052, 4.522, 11.915], [-9.33, 5.047, 11.898], [-12.921, 4.759, 11.988], [-6.024, 2.488, 12.077], [-11.018, 2.788, 12.147], [-6.661, 5.042, 12.717], [-11.374, 0.469, 13.374], [-1.799, 3.494, 13.449], [-8.135, 3.22, 13.552], [-4.875, 0.44, 13.574], [-2.583, 1.167, 13.758], [-9.032, 0.979, 14.087], [-12.937, 2.155, 14.392], [-6.363, 2.012, 14.664], [-0.798, 5.922, 14.907], [-10.568, 2.739, 14.956], [-7.217, 5.73, 15.187], [-3.948, 2.669, 15.231], [-11.361, 5.093, 15.46], [-4.812, 5.022, 15.611], [-2.101, 4.056, 16.004], [-8.711, 3.958, 16.07], [-9.552, 0.266, 16.638], [-3.012, 0.265, 16.675], [-12.739, 3.401, 16.688], [-6.273, 3.365, 16.808], [-0.616, 0.966, 17.137], [-7.155, 0.943, 17.348], [-4.415, 2.018, 17.752], [-10.92, 2.051, 17.683], [-11.786, 5.769, 18.252], [-5.277, 5.735, 18.318], [-2.026, 2.669, 18.286], [-8.574, 2.71, 18.336], [-2.872, 5.067, 18.84], [-9.417, 5.098, 18.89], [-0.202, 4.005, 19.322], [-6.709, 4.005, 19.383], [-1.058, 0.289, 19.885], [-7.56, 0.297, 19.918], [-4.282, 3.354, 19.954], [-10.805, 3.325, 19.953], [-11.65, 0.945, 20.481], [-5.159, 0.948, 20.519], [-2.449, 2.029, 20.981], [-8.978, 2.013, 21.02], [-9.805, 5.733, 21.517], [-3.3, 5.747, 21.523], [-0.07, 2.721, 21.567], [-6.581, 2.693, 21.56], [-0.938, 5.104, 22.137], [-7.448, 5.094, 22.182], [-11.209, 4.023, 22.657], [-4.72, 4.008, 22.551]]}, "structure_relaxed_in_r2scan": {"lattice_angstrom": [[0.0, 6.115, 0.0], [-12.971, 0.0, 0.0], [2.737, 0.104, 39.609]], "species": ["Pt", "Pt", "Pt", "Pt", "Ge", "Ge", "Ge", "Ge", "Pt", "Pt", "Pt", "Pt", "Ge", "Ge", "Ge", "Ge", "Pt", "Pt", "Pt", "Pt", "Zn", "Te", "Zn", "Te", "Te", "Te", "Te", "Zn", "Zn", "Te", "Zn", "Zn", "Zn", "Te", "Te", "Te", "Zn", "Te", "Te", "Te", "Zn", "Zn", "Zn", "Te", "Te", "Te", "Zn", "Zn", "Zn", "Te", "Te", "Te", "Zn", "Zn", "Zn", "Te", "Te", "Te", "Zn", "Zn", "Zn", "Te", "Te", "Te", "Zn", "Zn", "Zn", "Te", "Te", "Te", "Zn", "Zn", "Zn", "Zn", "Te", "Te", "Te", "Zn", "Zn", "Zn", "Zn", "Zn", "Te", "Te", "Te", "Te", "Te", "Te", "Zn", "Zn", "Zn", "Pt", "Pt", "Pt", "Pt", "Ge", "Ge", "Ge", "Ge", "Pt", "Pt", "Pt", "Pt", "Ge", "Ge", "Ge", "Ge", "Pt", "Pt", "Pt", "Pt", "Ge", "Ge", "Ge", "Ge", "Pt", "Pt", "Pt", "Pt", "Ge", "Ge", "Ge", "Ge", "Pt", "Pt", "Pt", "Pt", "Ge", "Ge", "Ge", "Ge", "Pt", "Pt", "Pt", "Pt", "Ge", "Ge", "Ge", "Ge"], "cartesian_positions_angstrom": [[-1.897, 0.213, -16.625], [-8.412, 0.228, -16.539], [-11.62, 3.223, -16.471], [-5.089, 3.253, -16.427], [-5.972, 0.829, -15.901], [-12.574, 0.909, -15.798], [-3.258, 1.922, -15.438], [-9.869, 1.869, -15.332], [-10.749, 5.632, -14.99], [-7.466, 2.559, -14.989], [-4.106, 5.729, -14.902], [-0.855, 2.835, -14.805], [-8.314, 4.913, -14.466], [-1.727, 5.187, -14.309], [-5.63, 3.89, -13.696], [-12.13, 4.187, -13.524], [-3.259, 3.454, -13.523], [-6.55, 0.028, -13.373], [-9.862, 3.392, -13.341], [-0.045, 0.441, -13.235], [-4.146, 5.864, -12.231], [-7.047, 2.199, -12.062], [-8.826, 5.736, -12.009], [-2.188, 1.609, -11.93], [-10.842, 1.436, -11.823], [-12.945, 4.69, -9.87], [-4.26, 4.631, -9.809], [-2.023, 3.118, -9.668], [-10.935, 3.042, -9.657], [-8.716, 4.593, -9.634], [-6.458, 3.242, -9.556], [-0.002, 6.03, -7.623], [-4.285, 6.109, -7.595], [-6.463, 1.52, -7.579], [-2.136, 1.523, -7.566], [-10.85, 1.516, -7.519], [-8.676, 0.058, -7.529], [0.0, 4.586, -5.405], [-8.647, 4.586, -5.405], [-4.324, 4.586, -5.405], [-10.809, 3.057, -5.405], [-6.486, 3.057, -5.405], [-2.162, 3.057, -5.405], [-10.809, 1.529, -3.243], [-6.486, 1.529, -3.243], [-2.162, 1.529, -3.243], [-8.647, 0.0, -3.243], [-4.324, 0.0, -3.243], [0.0, 0.0, -3.243], [-8.647, 4.586, -1.081], [-4.324, 4.586, -1.081], [0.0, 4.586, -1.081], [-6.486, 3.057, -1.081], [-2.162, 3.057, -1.081], [-10.809, 3.057, -1.081], [-6.486, 1.529, 1.081], [-2.162, 1.529, 1.081], [-10.809, 1.529, 1.081], [-4.324, 0.0, 1.081], [0.0, 0.0, 1.081], [-8.647, 0.0, 1.081], [-4.324, 4.586, 3.243], [0.0, 4.586, 3.243], [-8.647, 4.586, 3.243], [-2.162, 3.057, 3.243], [-10.809, 3.057, 3.243], [-6.486, 3.057, 3.243], [-2.162, 1.529, 5.405], [-10.809, 1.529, 5.405], [-6.486, 1.529, 5.405], [0.0, 0.0, 5.405], [-8.647, 0.0, 5.405], [-4.324, 0.0, 5.405], [-10.846, 3.122, 7.534], [-4.298, 4.558, 7.542], [-0.044, 4.604, 7.573], [-8.64, 4.59, 7.594], [-6.457, 3.054, 7.586], [-2.166, 2.975, 7.611], [-8.697, 0.171, 9.613], [-0.144, 0.119, 9.643], [-4.126, 6.083, 9.672], [-6.396, 1.455, 9.731], [-10.889, 1.632, 9.723], [-2.184, 1.687, 9.877], [-4.005, 4.535, 11.925], [-9.367, 5.027, 11.949], [-12.945, 4.806, 12.035], [-5.982, 2.456, 12.136], [-11.077, 2.771, 12.169], [-6.63, 5.041, 12.75], [-11.282, 0.429, 13.401], [-1.766, 3.464, 13.433], [-8.083, 3.229, 13.609], [-4.814, 0.433, 13.569], [-2.514, 1.142, 13.755], [-8.974, 0.985, 14.111], [-12.916, 2.111, 14.397], [-6.324, 1.979, 14.686], [-0.749, 5.873, 14.944], [-10.562, 2.762, 14.909], [-7.193, 5.712, 15.225], [-3.926, 2.641, 15.184], [-11.334, 5.105, 15.544], [-4.766, 5.006, 15.57], [-2.084, 4.031, 15.999], [-8.705, 3.962, 16.069], [-9.54, 0.304, 16.665], [-3.011, 0.255, 16.654], [-12.696, 3.359, 16.67], [-6.215, 3.392, 16.781], [-0.602, 0.947, 17.134], [-7.105, 0.957, 17.338], [-4.393, 2.004, 17.736], [-10.92, 2.047, 17.733], [-11.8, 5.73, 18.248], [-5.284, 5.718, 18.344], [-1.988, 2.656, 18.245], [-8.56, 2.693, 18.268], [-2.865, 5.058, 18.798], [-9.401, 5.09, 18.856], [-0.228, 4.019, 19.311], [-6.74, 4.009, 19.371], [-1.117, 0.313, 19.881], [-7.611, 0.331, 19.906], [-4.291, 3.374, 19.892], [-10.788, 3.368, 19.95], [-11.677, 0.966, 20.415], [-5.174, 0.96, 20.481], [-2.521, 2.027, 20.984], [-9.023, 2.011, 21.015], [-9.875, 5.742, 21.486], [-3.382, 5.716, 21.516], [-0.123, 2.691, 21.491], [-6.608, 2.654, 21.512], [-1.01, 5.089, 22.064], [-7.495, 5.078, 22.106], [-11.29, 4.034, 22.584], [-4.789, 3.989, 22.526]]}}], "notes_on_the_results": {"notes": ["the search could add or remove atoms at the chemical potentials given, as if from a reservoir, and the interface energy includes what that gained; had the two crystals been their only source, with pure elements left over, the same cells would give 1.21 J/m², or less if those elements reacted in turn", "the calculated gap is 0.2 to 0.4 eV narrower than the measured one"]}, "run_times": ["structure search with the learned potential PET-MAD, 6 runs (139 to 222 atoms): 813 to 1,339 s each on 16 vCPUs (AMD EPYC).", "r²SCAN relaxation in our DFT code, 3 runs (191 to 222 atoms): 223 to 751 s each on 60 vCPUs (AMD EPYC, Intel Xeon).", "r²SCAN single point in our DFT code (222 atoms): 921 s on 60 vCPUs (AMD EPYC).", "r²SCAN single point in our DFT code, 2 runs (191 to 195 atoms): 193 to 227 s each on 60 vCPUs (AMD EPYC, Intel Xeon).", "r²SCAN relaxation in our DFT code (139 atoms): 277 s on 16 vCPUs (AMD EPYC).", "r²SCAN single point in our DFT code (139 atoms): 161 s on 16 vCPUs (AMD EPYC)."]}